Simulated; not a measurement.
{"formula": "Tl2CuMnS4", "space_group": "Fddd", "property": "effective masses", "method": {"name": "r²SCAN without spin–orbit coupling or phonons, as the bare bands' conductivity masses, averaged over each edge's carriers at 300 K", "program": "The DFT code and BoltzTraP2 26.3.1", "known_error": "We have no test on magnets, whose masses depend strongly on the functional."}, "notes": ["A carrier's mass is the harmonic mean over directions.", "The distance to the next band is the least at one k-point, among the states within 0.1 eV of the edge.", "Spin–orbit coupling on its heavy atoms can change the masses markedly.", "The moments are held in their order, which a real crystal may have lost at 300 K. Another order, even of nearly the same energy, can halve or double a heavy mass.", "Values are capped at 50 mₑ. A heavier mass is only rough, and the interpolation's noise can make it far too light.", "Coordinates of k are in the reciprocal axes of the conventional cell.", "The remaining notes are on the crystal's structure and ground state.", "r²SCAN can choose the wrong magnetic order, or give one to a crystal that really has none."], "caution": "Some of these results are doubtful; see the notes after them.", "values": {"electron_mass_mₑ": 1.5, "electron_masses_by_direction_mₑ": {"along a": 1.1, "along b": 1.3, "along c": 3.6}, "electron_density_of_states_mass_mₑ": 2.1, "effective_density_of_conduction_states_at_300_K_per_cm3": 7.8e+19, "conduction_bottom_at": "near k = (0.34, 1, 0.95)", "distance_to_the_next_conduction_band_of_its_spin_eV": 0.13, "hole_mass_mₑ": 0.8, "hole_masses_by_direction_mₑ": {"along a": 0.34, "along b": 1.2, "along c": "over 50"}, "hole_density_of_states_mass_mₑ": 2.9, "effective_density_of_valence_states_at_300_K_per_cm3": 1.3e+20, "valence_top_at": "zone-boundary point k = (0.5, 0.5, 0.5)", "distance_to_the_next_valence_band_of_its_spin_eV": 0.28}, "structure": {"origin_choice": 2, "cell": {"a": 5.445, "b": 13.229, "c": 21.56}, "sites": [["Tl", "16g", 0.125, 0.125, 0.4438], ["Cu", "8a", 0.125, 0.125, 0.125], ["Mn", "8b", 0.125, 0.125, 0.625], ["S", "32h", 0.101, 0.2824, 0.9318]], "relaxed_in": "r²SCAN", "starting_structure": "a calculated one, made by putting other elements into a structure from the Materials Project or the Crystallography Open Database and relaxing it with the learned potential PET-OMat"}, "ground_state": {"method": "r²SCAN", "program": "dft", "energy_above_hull_meV_per_atom": 54, "magnetic_order": "antiferromagnetic"}, "notes_on_the_results": {"notes": ["Holes, whose edge lies at the zone-boundary point k = (0.5, 0.5, 0.5): 0.34 mₑ along a, 1.19 along b and 120 along c, with a harmonic mean of 0.80. Their density-of-states mass, with all bands and valleys, is 2.94 mₑ. At the edge's own wavevector, the next band of its spin lies 0.36 eV lower. Among the states within 0.1 eV of the edge, that vertical distance falls to about 0.28 eV.", "The gap of these bands, 0.52 eV, is well under HSE06's, 0.98, but HSE06 can overstate the gaps of such compounds, so either may be the nearer.", "The real crystal may be a metal, without these band edges.", "The remaining notes are on the crystal's structure and ground state.", "Without a U, the gap in r²SCAN of a compound with moments on an open d shell can be several times too narrow."]}, "run_times": {"this_property": ["r²SCAN single point with band energies, 7 runs (16 atoms, 160 k-points, spin-polarised): from 21 s (bands at 2 k-points) to 2.6 min (bands at 320 k-points) on 16 vCPUs (Intel Xeon), summing to 12 min.", "BoltzTraP2, band interpolation and Boltzmann transport (16 atoms, 14 bands, 756 irreducible k-points): 18 s on 4 vCPUs (AMD EPYC).", "Together these used 3.3 vCPU-hours."]}}